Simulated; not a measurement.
{"formula": "NiWO4", "space_group": "P2/c", "property": "the electronic and static permittivities, Born charges and optical vibrations at Γ", "method": {"name": "the dielectric response, starting from the crystal as relaxed in r²SCAN+rVV10", "program": "our DFT code", "run_in": "r²SCAN+rVV10, with HSE06's ε∞", "as_run": ["Our DFT code calculated the vibrations at Γ and the Born charges in r²SCAN+rVV10, from the forces and the Berry phases with atoms moved, for the relaxed crystal, in its magnetic order. Perturbation theory here doesn't take that functional with spin, so the electronic permittivity is HSE06's, on the same structure. In our tests HSE06's electronic permittivity was 5% below the measured one in MnO, and 7 to 25% below PBEsol+U's in four oxides."], "by_quantity": ["birefringence: HSE06, on the structure from r²SCAN+rVV10, of the electrons alone, at long wavelengths; in size", "electronic permittivity: HSE06, on the structure from r²SCAN+rVV10", "refractive index: HSE06, on the structure from r²SCAN+rVV10, of the electrons alone, at long wavelengths"], "in_general": "Perturbation theory gives the electronic permittivity and, except in most magnets, the Born charges. Where it can't take the ground state's functional, another stands in. Harmonic vibrations give the ions' part. Against measurements, r²SCAN's electronic permittivity was typically 5% off (HSE06's 2%), at worst 31% high or 66% low, and the top frequency 3%. Across 120 crystals, r²SCAN's static permittivity was typically 4% off below 20, and 21% above. Our DFT code gives the electrons' response and force constants. A repeat uses VASP. Our own scripts take slopes where runs give only forces or Berry phases, impose symmetry and sum rules, find the modes, and apply Gonze and Lee's formulas."}, "notes": ["Our DFT code calculated the vibrations at Γ and the Born charges in r²SCAN+rVV10, from the forces and the Berry phases with atoms moved, for the relaxed crystal, in its magnetic order. Perturbation theory here doesn't take that functional with spin, so the electronic permittivity is HSE06's, on the same structure. In our tests HSE06's electronic permittivity was 5% below the measured one in MnO, and 7 to 25% below PBEsol+U's in four oxides."], "values": {"electronic_permittivity": "5.02 (in HSE06, on the structure from r²SCAN+rVV10)", "static_permittivity": 14.7, "refractive_index": "2.24 (in HSE06, on the structure from r²SCAN+rVV10)", "birefringence": "0.125 (in HSE06, on the structure from r²SCAN+rVV10)", "lowest_optical_vibration_at_Γ_in_cm⁻¹": "100 (in r²SCAN+rVV10)", "highest_vibration_at_Γ_without_the_longitudinal_shift_in_cm⁻¹": "878 (in r²SCAN+rVV10)", "highest_vibration_at_Γ_with_the_longitudinal_shift_in_cm⁻¹": 901}, "structure": {"cell": {"a": 4.562, "b": 5.642, "c": 4.889, "beta": 89.73}, "sites": [["Ni", "2e", 0, 0.1566, 0.25], ["W", "2f", 0.5, 0.6804, 0.25], ["O", "4g", 0.2409, 0.1208, 0.5944], ["O", "4g", 0.2777, 0.3916, 0.0697]], "relaxed_in": "r²SCAN+rVV10", "starting_structure": "a measured one from the Crystallography Open Database"}, "notes_on_the_results": {"notes": ["Electronic permittivity ε∞, with the ions held: 4.82 along b, and from 4.87 to 5.38 in the plane of a and c, with a mean of 5.02. Well below the gap and above the vibrations, the mean gives a refractive index of 2.240, and the birefringence is 0.125.", "Born charges in e, as means over directions: Ni +2.45 (principal values +2.17, +2.32 and +2.87), W +6.74 (principal values +5.72, +6.44 and +8.05), O1 −2.17 (principal values −4.21, −1.39 and −0.90), O2 −2.43 (principal values −3.90, −2.40 and −0.98).", "Static permittivity, with the ions free and the cell held: 12.0 along b, and from 11.6 to 20.4 in the plane of a and c, with a mean of 14.7. Of the 9.64 that the ions add to the mean, 2.01 comes from the vibration at 263 cm⁻¹ (kinetic energy 62% O, 21% Ni and 18% W), 1.26 from that at 320 cm⁻¹ (66% O and 31% Ni) and 1.21 from that at 554 cm⁻¹ (89% O and 11% W). The lowest vibration that adds 0.1 or more is at 187 cm⁻¹ (48% Ni, 28% O and 24% W), and adds 0.45. The polar vibrations' mean frequency, weighted by what each adds and taken over inverse squares, is 309 cm⁻¹.", "Optical vibrations at Γ, without the longitudinal shift, run from 100 to 878 cm⁻¹, and number 33. The lowest one's kinetic energy is 88% W, and the highest one's 97% O. With the field that a long polar wave brings, the highest frequency in any direction is 901 cm⁻¹, and that vibration's kinetic energy is 89% O and 10% W.", "For comparison, the crystal was relaxed again and calculated wholly in PBEsol, with a U of 6.2 eV on Ni and 6.2 eV on W, without dispersion forces. Its volume there is 2.2% larger. That gives a mean electronic permittivity of 5.44 and a static one of 15.3, with the lowest vibration at 101 cm⁻¹."]}, "run_times": {"this_calculation": ["Our DFT code, r²SCAN+rVV10 finite-difference Γ-point phonons with their ground state (24 atoms, 75 k-points, spin-polarised): 44 min on 16 vCPUs (AMD EPYC).", "Our DFT code, r²SCAN+rVV10 single point with Berry-phase polarisation, 19 runs (24 atoms, 120 k-points, spin-polarised): 1.8 to 4.9 min each on 16 vCPUs, summing to 48 min.", "Our DFT code, HSE06 single point (24 atoms, 18 k-points, spin-polarised): 2.2 min on 16 vCPUs (AMD EPYC).", "Our DFT code, HSE06 DFPT permittivity and Born charges with their ground state (24 atoms, 18 k-points, spin-polarised): 16 min on 32 vCPUs (Intel Xeon).", "Our DFT code, PBEsol+U single point (24 atoms, 36 k-points, spin-polarised): 17 s on 4 vCPUs (Intel Xeon).", "Our DFT code, PBEsol+U single point (24 atoms, 150 k-points, spin-polarised): 24 s on 16 vCPUs (Intel Xeon).", "Our DFT code, PBEsol+U relaxation (24 atoms, 36 k-points, spin-polarised, 6 steps): 62 s on 16 vCPUs (Intel Xeon).", "Our DFT code, PBEsol+U single point with band energies, 3 runs (24 atoms, 150 k-points, spin-polarised): from 31 s (bands at 10 k-points) to 72 s (bands at 93 k-points) on 16 vCPUs, summing to 2.5 min.", "Our DFT code, PBEsol+U DFPT Γ-point phonons, permittivity and Born charges with their ground state (24 atoms, 36 k-points, 144-point k-mesh for the field's response in a reduced basis, spin-polarised): 17 min on 16 vCPUs (AMD EPYC).", "Together these used 39 vCPU-hours."]}}